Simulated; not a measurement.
{"material": "monolayer GaS on Sb(0001)", "family": "contacts to monolayer semiconductors", "design": {"channel": "GaS", "contact": "Sb", "face": null}, "system": "monolayer GaS on Sb(0001)", "channel": "GaS", "contact": "Sb", "contact_structure": "arsenic type", "contact_face": "(0001)", "method": "One unstrained sheet on a slab of the contact, relaxed in r²SCAN+rVV10 by our DFT code, with 0.1 eV of Gaussian smearing, from a structure that the learned potential PET-MAD had chosen and relaxed. The free sheet's HSE06 band edges, with spin–orbit shifts from r²SCAN in VASP, are placed by the electrostatic potential at the sheet's innermost atoms. The values are the cells' weighted mean.", "check_against_measurements": {"summary": "Against published spectra of 18 monolayers on clean conductors (such as those of Bruix et al.), hole barriers were 0.20 eV off (root mean square, and 0.64 at worst), and the change from one channel to another 0.13 eV off, while three monolayer transistors' electron barriers (Xing et al. and Liu et al.) were 0.16 to 0.63 eV under the calculated ones. The change from one contact to another is much less sure: in those spectra it was 0.23 eV off, no better than predicting no change (0.20), and in devices, mostly of thicker flakes that were calculated as one sheet, it was 0.34 eV off against 0.42, a gain that rests on one laboratory's series, with only 5 of 14 large calculated changes measured at half their size or more. One more measured contact gave no result, as its relaxation didn't settle. A later comparison, with one spectrum each of MoSSe, WSSe, PtTe₂, phosphorene, arsenene and PbI₂ (such as that of Sakano et al.), was worse: their hole barriers were 0.38 eV off (0.73 for phosphorene), and a change of channel 0.41 eV, against 0.73 for predicting none. Beyond those, only the dichalcogenides of Mo and W, PtSe₂, InSe and GaSe were compared. The other properties, the metallic compounds and most of the other contacts weren't.", "properties": {"electron barrier": {"bar": "missed, with an error of 0.23 eV in a change of contact in spectra, against 0.20 for predicting no change, though it met the bar in devices and, over all the spectra, for a change of channel", "least_change_taken_as_resolved": "0.45 eV"}, "hole barrier": {"bar": "missed, with an error of 0.23 eV in a change of contact in spectra, against 0.20 for predicting no change, though it met the bar in devices and, over all the spectra, for a change of channel", "least_change_taken_as_resolved": "0.45 eV"}}, "failed": {"a barrier's change between two contacts, against spectra": "an error in a change of 0.23 eV, against a bar of 0.40 and 0.20 for predicting no change, though it beat that against devices"}}, "limits": "This is an ideal, clean and static contact to an undoped sheet, unlike a metal that is evaporated straight onto one. The free sheet's edges are moved rigidly, which leaves out the contact's screening of the gap and the mixing of their states. Barriers read from transistors can be far lower. Only pure Fe, Co and Ni have spin, and no charge density wave is looked for, though a contact's free top layer can relax into one. The sheet can shift one thin slab's work function by up to about 0.3 eV.", "definitions": "The electron barrier is the sheet's conduction edge less the Fermi level, and the hole barrier the Fermi level less its valence edge. The spacing is between the two facing planes of atoms. The work of separation parts the two without letting either relax.", "free_sheet": {"structure": "GaSe type", "lattice_A": [3.576, 3.576], "ionisation_energy_eV": 6.808, "electron_affinity_eV": 3.534}, "values": {"electron_barrier_eV": 0.591, "hole_barrier_eV": 2.683, "work_function_of_slab_underside_eV": 4.21, "vacuum_level_change_on_adding_sheet_eV": -0.079, "rigid_work_of_separation_J_per_m2": 0.201, "spacing_between_outer_planes_A": 3.575}, "cells": [{"contact_thickness": "6 planes", "contact_strains": [-0.0069, -0.0069], "area_A2": 143.96, "weight": 0.5, "values": {"electron_barrier_eV": 0.57, "hole_barrier_eV": 2.704, "work_function_of_slab_underside_eV": 4.188, "vacuum_level_change_on_adding_sheet_eV": -0.077, "rigid_work_of_separation_J_per_m2": 0.2, "spacing_between_outer_planes_A": 3.582}, "largest_force_eV_per_A": 0.003, "structure_from_learned_potential": {"cell_A": [[-3.576, 12.387, 0.0], [-8.94, -9.291, 0.0], [0.0, 0.0, 31.355]], "symbols": ["Ga", "Ga", "S", "S", "Ga", "Ga", "S", "S", "Ga", "Ga", "S", "S", "Ga", "Ga", "S", "S", "Ga", "Ga", "S", "S", "Ga", "Ga", "S", "S", "Ga", "Ga", "S", "S", "Ga", "Ga", "S", "S", "Ga", "Ga", "S", "S", "Ga", "Ga", "S", "S", "Ga", "Ga", "S", "S", "Ga", "Ga", "S", "S", "Ga", "Ga", "S", "S", "Sb", "Sb", "Sb", "Sb", "Sb", "Sb", "Sb", "Sb", "Sb", "Sb", "Sb", "Sb", "Sb", "Sb", "Sb", "Sb", "Sb", "Sb", "Sb", "Sb", "Sb", "Sb", "Sb", "Sb", "Sb", "Sb", "Sb", "Sb", "Sb", "Sb", "Sb", "Sb", "Sb", "Sb", "Sb", "Sb", "Sb", "Sb", "Sb", "Sb", "Sb", "Sb", "Sb", "Sb", "Sb", "Sb", "Sb", "Sb", "Sb", "Sb", "Sb", "Sb", "Sb", "Sb"], "positions_A": [[-13.092, -1.29, 23.227], [-13.096, -1.288, 20.772], [-13.092, 0.777, 24.304], [-13.095, 0.775, 19.666], [-14.88, 1.808, 23.225], [-14.88, 1.808, 20.769], [-14.888, 3.867, 24.317], [-14.864, 3.878, 19.687], [-16.67, 4.902, 23.227], [-16.67, 4.895, 20.771], [-16.678, 6.962, 24.318], [-16.655, 6.96, 19.681], [-11.303, 1.808, 23.226], [-11.309, 1.807, 20.77], [-11.298, 3.865, 24.327], [-11.283, 3.886, 19.703], [-13.088, 4.895, 23.26], [-13.08, 4.883, 20.812], [-13.102, 6.958, 24.354], [-13.066, 6.963, 19.769], [-14.884, 7.994, 23.262], [-14.884, 7.982, 20.815], [-14.892, 10.067, 24.332], [-14.882, 10.037, 19.713], [-9.509, 4.906, 23.254], [-9.502, 4.914, 20.805], [-9.499, 6.966, 24.351], [-9.522, 7.001, 19.759], [-11.302, 8.001, 23.31], [-11.303, 8.004, 20.877], [-11.308, 10.082, 24.355], [-11.33, 10.054, 19.771], [-13.101, 11.101, 23.266], [-13.122, 11.101, 20.82], [-13.094, 13.176, 24.32], [-13.104, 13.146, 19.687], [-5.936, 4.904, 23.223], [-5.933, 4.909, 20.765], [-5.932, 6.966, 24.316], [-5.951, 6.982, 19.68], [-7.72, 8.008, 23.256], [-7.714, 8.025, 20.808], [-7.722, 10.075, 24.328], [-7.754, 10.084, 19.704], [-9.519, 11.104, 23.26], [-9.53, 11.111, 20.813], [-9.52, 13.176, 24.317], [-9.533, 13.157, 19.684], [-11.307, 14.198, 23.226], [-11.318, 14.201, 20.769], [-11.294, 16.259, 24.313], [-11.307, 16.274, 19.678], [-2.388, 8.279, 16.316], [-5.372, 5.161, 16.323], [-1.222, 4.14, 16.303], [-8.342, 2.061, 16.323], [-4.171, 1.032, 16.323], [-0.02, -0.014, 16.319], [-7.124, -2.056, 16.3], [-6.541, 9.277, 16.316], [-9.541, 6.159, 16.305], [-10.144, 3.758, 14.793], [-4.175, 9.976, 14.781], [-8.936, -0.343, 14.797], [-7.155, 6.87, 14.795], [-2.998, 5.866, 14.793], [-7.751, -4.481, 14.805], [-5.961, 2.749, 14.801], [-1.796, 1.716, 14.795], [-4.745, -1.378, 14.79], [-10.728, 1.376, 12.443], [-4.768, 7.57, 12.443], [-9.536, -2.753, 12.443], [-7.748, 4.473, 12.443], [-3.576, 3.441, 12.443], [-8.344, -6.882, 12.443], [-6.556, 0.344, 12.443], [-2.384, -0.688, 12.443], [-5.364, -3.785, 12.443], [-5.96, -6.194, 10.926], [-8.94, -9.29, 10.926], [-8.344, 2.065, 10.926], [-2.98, -3.097, 10.926], [-11.324, -1.032, 10.926], [-7.152, -2.065, 10.926], [-5.364, 5.161, 10.926], [-10.132, -5.161, 10.926], [-4.172, 1.032, 10.926], [-10.132, 3.785, 8.516], [-4.172, 9.979, 8.516], [-8.94, -0.344, 8.516], [-7.152, 6.882, 8.516], [-2.98, 5.85, 8.516], [-7.748, -4.473, 8.516], [-5.96, 2.753, 8.516], [-1.788, 1.72, 8.516], [-4.768, -1.376, 8.516], [-5.364, -3.785, 7.0], [-8.344, -6.882, 7.0], [-7.748, 4.473, 7.0], [-2.384, -0.688, 7.0], [-10.728, 1.376, 7.0], [-6.556, 0.344, 7.0], [-4.768, 7.57, 7.0], [-9.536, -2.753, 7.0], [-3.576, 3.441, 7.0]]}, "structure_after_dft": {"cell_A": [[-3.576, 12.387, 0.0], [-8.94, -9.291, 0.0], [0.0, 0.0, 31.355]], "symbols": ["Ga", "Ga", "S", "S", "Ga", "Ga", "S", "S", "Ga", "Ga", "S", "S", "Ga", "Ga", "S", "S", "Ga", "Ga", "S", "S", "Ga", "Ga", "S", "S", "Ga", "Ga", "S", "S", "Ga", "Ga", "S", "S", "Ga", "Ga", "S", "S", "Ga", "Ga", "S", "S", "Ga", "Ga", "S", "S", "Ga", "Ga", "S", "S", "Ga", "Ga", "S", "S", "Sb", "Sb", "Sb", "Sb", "Sb", "Sb", "Sb", "Sb", "Sb", "Sb", "Sb", "Sb", "Sb", "Sb", "Sb", "Sb", "Sb", "Sb", "Sb", "Sb", "Sb", "Sb", "Sb", "Sb", "Sb", "Sb", "Sb", "Sb", "Sb", "Sb", "Sb", "Sb", "Sb", "Sb", "Sb", "Sb", "Sb", "Sb", "Sb", "Sb", "Sb", "Sb", "Sb", "Sb", "Sb", "Sb", "Sb", "Sb", "Sb", "Sb", "Sb", "Sb", "Sb", "Sb"], "positions_A": [[-13.094, -1.291, 23.288], [-13.097, -1.291, 20.846], [-13.095, 0.774, 24.361], [-13.095, 0.772, 19.759], [-14.884, 1.805, 23.286], [-14.881, 1.806, 20.844], [-14.89, 3.864, 24.37], [-14.868, 3.874, 19.774], [-16.673, 4.898, 23.286], [-16.671, 4.894, 20.844], [-16.679, 6.959, 24.371], [-16.659, 6.961, 19.774], [-11.308, 1.808, 23.287], [-11.309, 1.805, 20.844], [-11.301, 3.864, 24.379], [-11.291, 3.882, 19.789], [-13.093, 4.896, 23.314], [-13.085, 4.89, 20.879], [-13.102, 6.957, 24.402], [-13.074, 6.964, 19.836], [-14.884, 7.993, 23.318], [-14.883, 7.986, 20.882], [-14.893, 10.063, 24.383], [-14.881, 10.042, 19.797], [-9.513, 4.906, 23.31], [-9.508, 4.91, 20.874], [-9.505, 6.965, 24.399], [-9.524, 6.99, 19.831], [-11.306, 8.0, 23.354], [-11.305, 8.001, 20.928], [-11.311, 10.076, 24.402], [-11.323, 10.053, 19.838], [-13.102, 11.098, 23.32], [-13.112, 11.095, 20.885], [-13.097, 13.172, 24.372], [-13.102, 13.146, 19.777], [-5.939, 4.903, 23.284], [-5.937, 4.905, 20.841], [-5.935, 6.963, 24.37], [-5.951, 6.977, 19.772], [-7.726, 8.005, 23.312], [-7.723, 8.015, 20.876], [-7.727, 10.071, 24.379], [-7.75, 10.075, 19.79], [-9.524, 11.101, 23.315], [-9.529, 11.104, 20.88], [-9.524, 13.171, 24.371], [-9.53, 13.155, 19.773], [-11.31, 14.197, 23.286], [-11.315, 14.197, 20.843], [-11.298, 16.257, 24.368], [-11.308, 16.268, 19.769], [-2.385, 8.278, 16.208], [-5.369, 5.166, 16.223], [-1.208, 4.14, 16.194], [-8.343, 2.062, 16.222], [-4.167, 1.033, 16.221], [-0.014, -0.009, 16.211], [-7.132, -2.06, 16.193], [-6.542, 9.283, 16.21], [-9.541, 6.173, 16.197], [-10.139, 3.766, 14.685], [-4.173, 9.98, 14.672], [-8.934, -0.338, 14.685], [-7.152, 6.876, 14.686], [-2.993, 5.866, 14.685], [-7.748, -4.476, 14.682], [-5.959, 2.754, 14.701], [-1.794, 1.72, 14.683], [-4.748, -1.374, 14.682], [-10.728, 1.376, 12.358], [-4.768, 7.57, 12.358], [-9.536, -2.753, 12.358], [-7.748, 4.473, 12.358], [-3.576, 3.441, 12.358], [-8.344, -6.882, 12.358], [-6.556, 0.344, 12.358], [-2.384, -0.688, 12.358], [-5.364, -3.785, 12.358], [-5.96, -6.194, 10.847], [-8.94, -9.29, 10.847], [-8.344, 2.065, 10.847], [-2.98, -3.097, 10.847], [-11.324, -1.032, 10.847], [-7.152, -2.065, 10.847], [-5.364, 5.161, 10.847], [-10.132, -5.161, 10.847], [-4.172, 1.032, 10.847], [-10.132, 3.785, 8.517], [-4.172, 9.979, 8.517], [-8.94, -0.344, 8.517], [-7.152, 6.882, 8.517], [-2.98, 5.85, 8.517], [-7.748, -4.473, 8.517], [-5.96, 2.753, 8.517], [-1.788, 1.72, 8.517], [-4.768, -1.376, 8.517], [-5.364, -3.785, 6.994], [-8.344, -6.882, 6.994], [-7.748, 4.473, 6.994], [-2.384, -0.688, 6.994], [-10.728, 1.376, 6.994], [-6.556, 0.344, 6.994], [-4.768, 7.57, 6.994], [-9.536, -2.753, 6.994], [-3.576, 3.441, 6.994]]}}, {"contact_thickness": "8 planes", "contact_strains": [-0.0069, -0.0069], "area_A2": 143.96, "weight": 0.5, "values": {"electron_barrier_eV": 0.612, "hole_barrier_eV": 2.662, "work_function_of_slab_underside_eV": 4.233, "vacuum_level_change_on_adding_sheet_eV": -0.08, "rigid_work_of_separation_J_per_m2": 0.203, "spacing_between_outer_planes_A": 3.569}, "largest_force_eV_per_A": 0.006, "structure_from_learned_potential": {"cell_A": [[-3.576, 12.387, 0.0], [-8.94, -9.291, 0.0], [0.0, 0.0, 35.287]], "symbols": ["Ga", "Ga", "S", "S", "Ga", "Ga", "S", "S", "Ga", "Ga", "S", "S", "Ga", "Ga", "S", "S", "Ga", "Ga", "S", "S", "Ga", "Ga", "S", "S", "Ga", "Ga", "S", "S", "Ga", "Ga", "S", "S", "Ga", "Ga", "S", "S", "Ga", "Ga", "S", "S", "Ga", "Ga", "S", "S", "Ga", "Ga", "S", "S", "Ga", "Ga", "S", "S", "Sb", "Sb", "Sb", "Sb", "Sb", "Sb", "Sb", "Sb", "Sb", "Sb", "Sb", "Sb", "Sb", "Sb", "Sb", "Sb", "Sb", "Sb", "Sb", "Sb", "Sb", "Sb", "Sb", "Sb", "Sb", "Sb", "Sb", "Sb", "Sb", "Sb", "Sb", "Sb", "Sb", "Sb", "Sb", "Sb", "Sb", "Sb", "Sb", "Sb", "Sb", "Sb", "Sb", "Sb", "Sb", "Sb", "Sb", "Sb", "Sb", "Sb", "Sb", "Sb", "Sb", "Sb", "Sb", "Sb", "Sb", "Sb", "Sb", "Sb", "Sb", "Sb", "Sb", "Sb", "Sb", "Sb", "Sb", "Sb", "Sb", "Sb", "Sb", "Sb"], "positions_A": [[-13.093, -1.297, 27.161], [-13.097, -1.296, 24.706], [-13.094, 0.77, 28.239], [-13.096, 0.768, 23.603], [-14.881, 1.8, 27.159], [-14.881, 1.801, 24.704], [-14.889, 3.86, 28.25], [-14.864, 3.871, 23.622], [-16.671, 4.893, 27.161], [-16.672, 4.887, 24.705], [-16.679, 6.954, 28.251], [-16.656, 6.953, 23.617], [-11.305, 1.801, 27.16], [-11.31, 1.8, 24.705], [-11.298, 3.858, 28.26], [-11.284, 3.88, 23.639], [-13.09, 4.888, 27.193], [-13.081, 4.877, 24.747], [-13.102, 6.951, 28.286], [-13.067, 6.956, 23.702], [-14.884, 7.986, 27.194], [-14.884, 7.975, 24.749], [-14.894, 10.058, 28.264], [-14.883, 10.029, 23.647], [-9.51, 4.899, 27.187], [-9.504, 4.908, 24.74], [-9.501, 6.96, 28.284], [-9.524, 6.994, 23.694], [-11.304, 7.994, 27.242], [-11.305, 7.997, 24.81], [-11.31, 10.074, 28.287], [-11.331, 10.046, 23.704], [-13.103, 11.094, 27.198], [-13.122, 11.092, 24.754], [-13.096, 13.168, 28.253], [-13.105, 13.138, 23.622], [-5.937, 4.897, 27.157], [-5.934, 4.901, 24.7], [-5.933, 6.959, 28.25], [-5.953, 6.976, 23.616], [-7.722, 8.001, 27.19], [-7.717, 8.017, 24.742], [-7.724, 10.069, 28.26], [-7.756, 10.077, 23.639], [-9.521, 11.097, 27.192], [-9.533, 11.103, 24.747], [-9.522, 13.168, 28.251], [-9.535, 13.15, 23.619], [-11.308, 14.191, 27.159], [-11.319, 14.194, 24.703], [-11.295, 16.252, 28.247], [-11.308, 16.268, 23.614], [-2.387, 8.28, 20.246], [-5.372, 5.163, 20.254], [-1.221, 4.142, 20.236], [-8.344, 2.06, 20.254], [-4.17, 1.031, 20.254], [-0.021, -0.013, 20.247], [-7.124, -2.058, 20.234], [-6.541, 9.277, 20.245], [-9.543, 6.16, 20.237], [-10.144, 3.759, 18.721], [-4.175, 9.976, 18.707], [-8.934, -0.344, 18.724], [-7.157, 6.87, 18.723], [-2.997, 5.866, 18.721], [-7.752, -4.48, 18.731], [-5.961, 2.75, 18.732], [-1.796, 1.72, 18.722], [-4.746, -1.378, 18.718], [-10.728, 1.376, 16.386], [-4.768, 7.57, 16.386], [-9.536, -2.753, 16.386], [-7.748, 4.473, 16.386], [-3.576, 3.441, 16.386], [-8.344, -6.882, 16.386], [-6.556, 0.344, 16.386], [-2.384, -0.688, 16.386], [-5.364, -3.785, 16.386], [-5.96, -6.194, 14.871], [-8.94, -9.29, 14.871], [-8.344, 2.065, 14.871], [-2.98, -3.097, 14.871], [-11.324, -1.032, 14.871], [-7.152, -2.065, 14.871], [-5.364, 5.161, 14.871], [-10.132, -5.161, 14.871], [-4.172, 1.032, 14.871], [-10.132, 3.785, 12.431], [-4.172, 9.979, 12.431], [-8.94, -0.344, 12.431], [-7.152, 6.882, 12.431], [-2.98, 5.85, 12.431], [-7.748, -4.473, 12.431], [-5.96, 2.753, 12.431], [-1.788, 1.72, 12.431], [-4.768, -1.376, 12.431], [-5.364, -3.785, 10.914], [-8.344, -6.882, 10.914], [-7.748, 4.473, 10.914], [-2.384, -0.688, 10.914], [-10.728, 1.376, 10.914], [-6.556, 0.344, 10.914], [-4.768, 7.57, 10.914], [-9.536, -2.753, 10.914], [-3.576, 3.441, 10.914], [-5.96, -6.194, 8.52], [-8.94, -9.29, 8.52], [-8.344, 2.065, 8.52], [-2.98, -3.097, 8.52], [-11.324, -1.032, 8.52], [-7.152, -2.065, 8.52], [-5.364, 5.161, 8.52], [-10.132, -5.161, 8.52], [-4.172, 1.032, 8.52], [-4.768, -1.376, 7.0], [-7.748, -4.473, 7.0], [-7.152, 6.882, 7.0], [-1.788, 1.72, 7.0], [-10.132, 3.785, 7.0], [-5.96, 2.753, 7.0], [-4.172, 9.979, 7.0], [-8.94, -0.344, 7.0], [-2.98, 5.85, 7.0]]}, "structure_after_dft": {"cell_A": [[-3.576, 12.387, 0.0], [-8.94, -9.291, 0.0], [0.0, 0.0, 35.287]], "symbols": ["Ga", "Ga", "S", "S", "Ga", "Ga", "S", "S", "Ga", "Ga", "S", "S", "Ga", "Ga", "S", "S", "Ga", "Ga", "S", "S", "Ga", "Ga", "S", "S", "Ga", "Ga", "S", "S", "Ga", "Ga", "S", "S", "Ga", "Ga", "S", "S", "Ga", "Ga", "S", "S", "Ga", "Ga", "S", "S", "Ga", "Ga", "S", "S", "Ga", "Ga", "S", "S", "Sb", "Sb", "Sb", "Sb", "Sb", "Sb", "Sb", "Sb", "Sb", "Sb", "Sb", "Sb", "Sb", "Sb", "Sb", "Sb", "Sb", "Sb", "Sb", "Sb", "Sb", "Sb", "Sb", "Sb", "Sb", "Sb", "Sb", "Sb", "Sb", "Sb", "Sb", "Sb", "Sb", "Sb", "Sb", "Sb", "Sb", "Sb", "Sb", "Sb", "Sb", "Sb", "Sb", "Sb", "Sb", "Sb", "Sb", "Sb", "Sb", "Sb", "Sb", "Sb", "Sb", "Sb", "Sb", "Sb", "Sb", "Sb", "Sb", "Sb", "Sb", "Sb", "Sb", "Sb", "Sb", "Sb", "Sb", "Sb", "Sb", "Sb", "Sb", "Sb"], "positions_A": [[-13.096, -1.299, 27.188], [-13.098, -1.298, 24.747], [-13.097, 0.766, 28.261], [-13.097, 0.764, 23.66], [-14.885, 1.797, 27.187], [-14.883, 1.799, 24.744], [-14.892, 3.856, 28.272], [-14.869, 3.867, 23.676], [-16.675, 4.89, 27.188], [-16.672, 4.886, 24.746], [-16.68, 6.95, 28.272], [-16.66, 6.953, 23.677], [-11.31, 1.8, 27.187], [-11.31, 1.797, 24.745], [-11.303, 3.856, 28.28], [-11.291, 3.875, 23.691], [-13.094, 4.888, 27.217], [-13.086, 4.882, 24.782], [-13.104, 6.949, 28.304], [-13.075, 6.956, 23.741], [-14.886, 7.985, 27.22], [-14.884, 7.978, 24.785], [-14.895, 10.056, 28.284], [-14.882, 10.033, 23.699], [-9.515, 4.898, 27.213], [-9.509, 4.902, 24.777], [-9.506, 6.957, 28.302], [-9.525, 6.982, 23.736], [-11.308, 7.992, 27.258], [-11.307, 7.993, 24.833], [-11.313, 10.069, 28.305], [-11.325, 10.044, 23.743], [-13.104, 11.091, 27.221], [-13.114, 11.087, 24.787], [-13.099, 13.164, 28.273], [-13.103, 13.138, 23.679], [-5.94, 4.895, 27.186], [-5.938, 4.898, 24.743], [-5.936, 6.955, 28.271], [-5.953, 6.969, 23.675], [-7.727, 7.997, 27.215], [-7.724, 8.008, 24.779], [-7.728, 10.064, 28.281], [-7.752, 10.068, 23.693], [-9.526, 11.093, 27.217], [-9.531, 11.097, 24.782], [-9.525, 13.164, 28.272], [-9.531, 13.147, 23.676], [-11.312, 14.189, 27.187], [-11.316, 14.189, 24.745], [-11.299, 16.249, 28.27], [-11.309, 16.261, 23.673], [-2.384, 8.279, 20.125], [-5.368, 5.167, 20.139], [-1.208, 4.142, 20.109], [-8.342, 2.062, 20.139], [-4.166, 1.034, 20.137], [-0.015, -0.009, 20.128], [-7.131, -2.06, 20.108], [-6.541, 9.282, 20.127], [-9.541, 6.172, 20.112], [-10.14, 3.765, 18.604], [-4.173, 9.98, 18.592], [-8.933, -0.338, 18.604], [-7.152, 6.876, 18.605], [-2.994, 5.868, 18.604], [-7.748, -4.475, 18.6], [-5.958, 2.754, 18.621], [-1.794, 1.721, 18.603], [-4.745, -1.374, 18.602], [-10.728, 1.376, 16.282], [-4.768, 7.57, 16.282], [-9.536, -2.753, 16.282], [-7.748, 4.473, 16.282], [-3.576, 3.441, 16.282], [-8.344, -6.882, 16.282], [-6.556, 0.344, 16.282], [-2.384, -0.688, 16.282], [-5.364, -3.785, 16.282], [-5.96, -6.194, 14.767], [-8.94, -9.29, 14.767], [-8.344, 2.065, 14.767], [-2.98, -3.097, 14.767], [-11.324, -1.032, 14.767], [-7.152, -2.065, 14.767], [-5.364, 5.161, 14.767], [-10.132, -5.161, 14.767], [-4.172, 1.032, 14.767], [-10.132, 3.785, 12.457], [-4.172, 9.979, 12.457], [-8.94, -0.344, 12.457], [-7.152, 6.882, 12.457], [-2.98, 5.85, 12.457], [-7.748, -4.473, 12.457], [-5.96, 2.753, 12.457], [-1.788, 1.72, 12.457], [-4.768, -1.376, 12.457], [-5.364, -3.785, 10.943], [-8.344, -6.882, 10.943], [-7.748, 4.473, 10.943], [-2.384, -0.688, 10.943], [-10.728, 1.376, 10.943], [-6.556, 0.344, 10.943], [-4.768, 7.57, 10.943], [-9.536, -2.753, 10.943], [-3.576, 3.441, 10.943], [-5.96, -6.194, 8.616], [-8.94, -9.29, 8.616], [-8.344, 2.065, 8.616], [-2.98, -3.097, 8.616], [-11.324, -1.032, 8.616], [-7.152, -2.065, 8.616], [-5.364, 5.161, 8.616], [-10.132, -5.161, 8.616], [-4.172, 1.032, 8.616], [-4.768, -1.376, 7.096], [-7.748, -4.473, 7.096], [-7.152, 6.882, 7.096], [-1.788, 1.72, 7.096], [-10.132, 3.785, 7.096], [-5.96, 2.753, 7.096], [-4.172, 9.979, 7.096], [-8.94, -0.344, 7.096], [-2.98, 5.85, 7.096]]}}], "run_times": ["starting structure from the learned potential PET-MAD, 2 runs (106 to 124 atoms): 34 to 37 s each on 16 vCPUs (AMD EPYC).", "r²SCAN+rVV10 relaxation in our DFT code, 2 runs (106 to 124 atoms): 446 to 459 s each on 60 vCPUs (AMD EPYC).", "r²SCAN+rVV10 single point in our DFT code, 2 runs (106 to 124 atoms): 220 to 227 s each on 60 vCPUs (AMD EPYC).", "r²SCAN+rVV10 single points on the whole and its two parts in our DFT code, 2 runs (106 to 124 atoms): 113 to 187 s each on 60 vCPUs (AMD EPYC)."]}